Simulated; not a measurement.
{"step": "AlH(N(CH3)2)* → Al(N(CH3)2)* + H*", "face": "D0₂₃-ZrAl₃(110)", "about": "Part of a network of reactions for the thermal atomic layer deposition of ZrAl3 on itself. The slab was cut from the crystal at rev-vdW-DF2's lattice (a = 4.007, c = 17.296 Å), and is 8.6 Å thick, with its lowest 57% of atoms held and Al outermost. In rev-vdW-DF2 it had the lowest surface energy of 26 endings of 5 low-index faces that aren't polar, each in its smallest cell, at chemical potentials midway between those of the film's equilibria with its two neighbouring solids. In rev-vdW-DF2's tests of this slab with Cl, CO and an adatom, a finer k-mesh than the energies' moved an energy of adsorption by up to 0.03 eV (1.9%), a wider cell (where the site was the same) by 0.01 eV (0.7%), and more held layers by 0.05 eV (3.6%), where the percentages are of those energies' mean size. The film is taken to be this form of the crystal, though it may grow in another, or be amorphous.", "method": "Plane-wave PAW DFT in our DFT code. rev-vdW-DF2 made the structures and vibrations, from starts that learned potentials proposed, and r²SCAN+rVV10, optB88-vdW and RPBE are single points on those structures. optB88-vdW is close kin to rev-vdW-DF2, so their agreement shows little, and RPBE has no dispersion, so it binds large fragments too weakly. A star marks what is adsorbed. Each fragment is alone in its cell on a clean face, where a film that grows is crowded and rough. Energies are electronic, with no zero-point energy unless they say so. The slab is Al66Zr18, with its lowest 48 atoms held, in a cell of 1.47 nm² by 25 Å, with a dipole correction. Its k-mesh is 2×2 shifted for structures and 3×3 shifted for energies, which are extrapolated from a Gaussian smearing of 0.2 eV. Each energy had a search for lower electronic states. rev-vdW-DF2's also tested for a magnet, and the other methods have spin only where it found one. Wavenumbers are with the slab held still, so by the reduced mass the stretch of a bond to one of its atoms is too low, by up to about half where that atom is much the lighter. Reactants and products are each at their lowest found, and apart, from runs that aren't among those timed here. Atoms count as bonded within 1.22 times the sum of their covalent radii plus 0.1 Å, and hollows of different stacking aren't told apart.", "search": "The learned potential PET-MAD began 18 scans and 40 guesses with the bonds half made, and refined the lowest, which it also tried at 24 other places. Another learned potential climbed from 32 copies of the lowest tops. DFT tried 4 of the lowest paths, and a lower one may exist. Moves between sites and conformers are taken to be faster than the step. One calculator jumped between all these structures, which is the likely cause of any warning on its trajectory's energy.", "known_errors": ["Against 15 barriers of small molecules on Ru, Rh, Ir and NiAl, derived from measurements (three are those of functionals that match molecular beams, one of them RPBE), the mean absolute error was 0.41 eV (46% of the mean size) in rev-vdW-DF2, 0.50 (55%) in r²SCAN+rVV10, 0.35 (39%) in optB88-vdW and 0.16 (18%) in RPBE. On average rev-vdW-DF2 put the 7 from the gas 0.56 eV (77%) too low, the 5 splittings on the surface 0.29 eV (31%) too low and the 3 recombinations 0.28 eV (22%) too high. In rev-vdW-DF2, 29 differences between them of over 0.2 eV (0.87 on average) were 58% off, and 86% had the right sign. So rev-vdW-DF2 missed our pass mark (0.2 eV and 25%, with differences under 50% off and 85% right in sign). RPBE met it. Trends between faces are barely tested. No measured case had a halogen, a precursor or a large ligand, or was on Mo or a silicide.", "In all 26 whole reactions that were checked against tabulated enthalpies (of metal halides, carbonyls and RuO₄), all four methods put the way from the gaseous precursor to the film too far uphill, by a mean 1.6 to 1.9 eV a molecule (47% to 57% of the mean size). Their spread doesn't show this error, and how it's shared among the steps is unknown.", "A random 162 steps were searched again on PET-MAD alone, about three times as hard and from another seed. In rev-vdW-DF2 its top was over 0.1 eV lower (about 14% of a typical barrier) in 24, and that much higher in 11. Only 10 of the lower ones were converged saddles that lead to the products, and those were at most 0.5 eV lower.", "As a test of the program alone, VASP made r²SCAN+rVV10 single points on the same structures for 1099 steps of smaller fragments without spin. Its barriers differed from our DFT code's by a mean 0.004 eV (0.6% of their mean size), and by at most 0.03."], "outcome": "The top is a saddle that was converged on DFT's forces, with a negative curvature along its mode. DFT relaxations from its two sides gave the structures before and after it. Those could stop at 0.05 eV/Å, so either may be a shelf and no true minimum.", "top_above_the_reactants_eV": {"rev-vdW-DF2": 0.66, "r²SCAN+rVV10": 0.75, "optB88-vdW": 0.68, "RPBE": 0.68, "range": "0.09 eV, 13% of their mean size (0.09 eV without RPBE)"}, "reaction_energy_eV": {"rev-vdW-DF2": 0.32, "r²SCAN+rVV10": 0.28, "optB88-vdW": 0.37, "RPBE": 0.27, "range": "0.10 eV, 32% of their mean size (0.09 eV without RPBE)", "signs": "agree"}, "rates": {"about": "By transition-state theory, at kT/h over the highest in free energy of the top and the two sides, with no tunnelling, diffusion or count of equivalent paths. Where two fragments meet, a constant is per site, and is to be multiplied by both coverages. The adsorbate's atoms vibrate harmonically on a rigid slab, with imaginary modes and those under 50 cm⁻¹ raised to that, which understates the entropy of what is loosely bound.", "°C": [200, 300, 400], "forward": {"rev-vdW-DF2_zero_point_change_to_the_top_eV": -0.05, "rev-vdW-DF2_prefactor_over_the_top_at_300_°C_per_s": "1.1e+13", "log10_rate_constant_per_s": {"rev-vdW-DF2": [6.5, 7.7, 8.5], "r²SCAN+rVV10": [5.5, 6.8, 7.8], "optB88-vdW": [6.2, 7.4, 8.3], "RPBE": [6.2, 7.5, 8.3], "range": [1.0, 0.9, 0.7], "range_without_RPBE": [1.0, 0.9, 0.7]}}, "backward": {"rev-vdW-DF2_zero_point_change_to_the_top_eV": -0.04, "rev-vdW-DF2_prefactor_over_the_top_at_300_°C_per_s": "2.1e+13", "log10_rate_constant_per_s": {"rev-vdW-DF2": [10.1, 10.7, 11.2], "r²SCAN+rVV10": [8.5, 9.4, 10.1], "optB88-vdW": [10.2, 10.8, 11.3], "RPBE": [9.2, 10.0, 10.6], "range": [1.7, 1.4, 1.2], "range_without_RPBE": [1.7, 1.4, 1.2]}}}, "in_rev-vdW-DF2": {"apart": {"AlH(N(CH3)2)*": "Al to 4 Al and 1 Zr; N to 1 Al", "Al(N(CH3)2)*": "Al to 5 Al; N to 1 Al", "H*": "H to 2 Al"}, "along_the_path": {"before": {"eV_against_the_top_on_the_structures_mesh": -0.41, "parting_Al1–H11_Å": 1.76, "bonded": "Al to 3 Al and 1 Zr; N to 1 Al; H to 1 Al"}, "top": {"eV_against_the_top_on_the_structures_mesh": 0.0, "parting_Al1–H11_Å": 3.27, "bonded": "Al to 4 Al and 1 Zr; N to 1 Al; H to 1 Al"}, "after": {"eV_against_the_top_on_the_structures_mesh": -0.13, "parting_Al1–H11_Å": 3.88, "bonded": "Al to 3 Al and 1 Zr; N to 1 Al; H to 2 Al"}}, "at_the_top": {"bonds_to_the_slab_Å": {"Al1–Zr(s)": [2.69], "Al1–Al(s)": [2.72, 2.81, 3.0, 3.12], "N6–Al(s)": [2.08], "H11–Al(s)": [1.66]}, "own_bonds_Å": {"Al1–N6": 1.95, "C2–N6": 1.48, "N6–C7": 1.48}, "bader_charge_e": -1.17, "bader_charges_e": {"Al1": 0.45, "C2": 0.29, "N6": -1.51, "C7": 0.29}, "work_function_eV": {"clean": 4.21, "with_it": 3.83}, "d_band_centre_of_the_bonded_atoms_when_clean_eV": 1.24, "largest_move_of_a_slab_atom_Å": 0.24, "wavenumbers_cm-1": "311i 79 82 103 166 176 215 237 243 258 321 390 465 507 884 1017 1071 1094 1131 1206 1383 1408 1417 1433 1436 1451 1553 2895 2900 2951 2962 2981 3006", "structure_Å": "Al1 0.00 0.00 1.14; C2 -1.30 2.19 2.66; H3 -1.39 3.29 2.71; H4 -2.21 1.79 2.18; H5 -1.24 1.79 3.68; N6 -0.11 1.81 1.87; C7 1.11 2.32 2.55; H8 1.07 3.42 2.63; H9 1.19 1.90 3.57; H10 2.01 2.04 1.98; H11 3.25 -0.10 1.51; Zr(s) 0.24 -0.33 -1.52; Al(s) 2.70 -0.84 0.14; Al(s) 0.73 -2.84 0.07; Al(s) -2.40 0.18 -0.30; Al(s) -0.30 2.39 -0.12"}}, "run_times": ["a search for a fragment's poses with the learned potential PET-MAD (95 atoms): 741 s on 16 vCPUs (AMD EPYC).", "a search for a step's saddles with the learned potential PET-MAD (95 atoms): 570 s on 16 vCPUs (AMD EPYC).", "rev-vdW-DF2 search for a saddle and its ends in our DFT code, with the learned potential PET-MAD choosing the steps, 2 runs (95 atoms): 841 to 1,474 s each on 16 vCPUs (AMD EPYC, Intel Xeon).", "rev-vdW-DF2 relaxation of a slab in our DFT code (84 atoms): 34 s on 16 vCPUs (Intel Xeon).", "rev-vdW-DF2 single point on a slab in our DFT code, with a search for lower electronic states, 3 runs (84 to 95 atoms): 63 to 457 s each on 16 vCPUs (AMD EPYC, Intel Xeon).", "r²SCAN+rVV10 single point on a slab in our DFT code, with a search for lower electronic states, 2 runs (84 to 95 atoms): 99 to 446 s each on 16 vCPUs (AMD EPYC, Intel Xeon).", "optB88-vdW single point on a slab in our DFT code, with a search for lower electronic states, 2 runs (84 to 95 atoms): 56 to 150 s each on 16 vCPUs (AMD EPYC, Intel Xeon).", "RPBE single point on a slab in our DFT code, with a search for lower electronic states, 2 runs (84 to 95 atoms): 27 to 31 s each on 16 vCPUs (AMD EPYC).", "searches for saddles and their ends with a learned potential, and not DFT (95 atoms): 24 s on one shared H100.", "rev-vdW-DF2 force constants of an adsorbate by finite differences in our DFT code, 2 runs (95 atoms): 725 to 1,371 s each on 16 vCPUs (Intel Xeon)."]}